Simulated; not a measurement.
{"step": "Si–Si + a free H atom → Si• + H–Si, or a bridge of H", "site": "a vacancy of O", "place": "5.1 Å into the amorphous SiO₂ from interface 1, the Si face, (0001), of 4H-SiC under SiO₂", "stack": "SiO₂ on the polar faces of 4H-SiC (model 4)", "series": ["the step Si–Si + a free H atom → Si• + H–Si, or a bridge of H, at the O vacancy of amorphous SiO₂ in a stack of SiO₂ on the polar faces of 4H-SiC (model 4), by its depth at interface 1, the Si face, (0001), of 4H-SiC under SiO₂"], "model": "The clean cell has 280 atoms and is 11.1 × 11.1 Å in the plane. It repeats 15 Å of 4H-SiC and 11 Å of amorphous SiO₂, with no vacuum. In the plane the 4H-SiC has r²SCAN's lattice constant (a = 3.078 Å). The film is one small, fully bonded network of about 2.3 g/cm³, which stands in for the glass. Interface 1 has 11 Si–O bonds to the film, with one C adatom on a hollow between three Si (the H3 site) and one C atom on a Si site of the top plane. Interface 2 has six C–Si and three C–O bonds to the film. The cell is one of 48 networks that were annealed by switching bonds under a model of springs, with eight H atoms on chosen sorts of site. The learned potential PET-MAD relaxed the lowest, and r²SCAN chose among eight for a low energy, a clean gap, a small field in the channel and a usual density. The cell was aged until 47 anneals and pushes with PET-MAD proposed nothing that r²SCAN put 0.01 eV lower. r²SCAN then relaxed its atoms and its period. A real interface has many local structures, and this is only one.", "method": "Plane-wave PAW DFT in our DFT code, with waves that fade out about a cutoff of 510 eV and end at 561, the one k-point (¼, ¼, ¼) and 0.01 eV of Gaussian smearing. A model of springs sketched routes for this step, with its possible partners and the sides from which they meet. A learned potential followed those, and proposed 2 routes. The meta-GGA r²SCAN took a single point at each one's top, and relaxed the ends of each, with all atoms free in a fixed lattice. It ran a climbing-image nudged elastic band of five inner images on 2 of them, and the one with about the lowest top is given, with a preference for the named bonds and for low ends. The screened hybrid HSE06 then relaxed that route's ends and band again. The values in the double range-separated hybrid HISS and the long-range corrected hybrid LC-ωPBE are single points on HSE06's structures. The values in r²SCAN+rVV10 and the GGA RPBE are single points on r²SCAN's structures. The periodic images of each stage's fitted dipole are removed by this study's own model of layered dielectrics. Every functional's start, top and end were solved with a search for lower electronic states. This is one step at one site of one model, and another mechanism can be lower. The energies have no vibrations, tunnelling or temperature.", "known_errors": "Against 10 measured activation energies of H₂'s reaction with dangling bonds and of the H's loss, with zero-point terms, HSE06 was 0.35 eV off on average (16% of their size). That missed our marks, but beat predicting no change between like cases. The others' mean misses were: HISS 0.36 eV (17%), r²SCAN 0.39 eV (18%). At the Si and Ge of a channel, its barriers counted from H₂ in the gas were on average 0.33 eV too low (21%), and its energies to free an H atom 0.48 eV too high (18%). Some of the measured barriers count from H₂ dissolved in the oxide, which could move that first error by 0.1 eV (6%) either way. Those are all in Si, SiGe, SiC or SiO₂, and no other material's, passivant's or step's energy was checked. In 162 cases drawn at random, a wider search from another seed found a top over 0.1 eV lower in r²SCAN for 11, by up to 1.05 eV (65% of its barrier). In 124 cases, VASP's r²SCAN barrier on the same structures differed by 0.01 eV on average (0.9%). A site alone was relaxed once from the clean stack's structure, with no search for lower forms. ", "notes": ["In r²SCAN an atom over 5 Å away moves by over 0.4 Å between the ends, so the energies may include a change in the stack itself.", "In r²SCAN the start lies under 0.03 eV below the top, and so is hardly a minimum."], "conventions": "The reaction energy is the end's less the start's. Each is this route's own local minimum, with the reactants or the products side by side, and their lowest form can lie well under it. Atoms keep their numbers in the clean stack, but for added ones and the site's own H, which follow those, and z runs across the layers. Each near atom is given in one periodic image, so a bond may cross the cell's edge. An IAO charge is an atom's charge in our DFT code's intrinsic atomic orbitals.", "bonds_in_HSE06": {"broken": ["Si190–Si207"], "formed": ["Si207–H281"]}, "barrier_eV": {"HSE06": 0.05, "HISS": 0.06, "LC-ωPBE": 0.07, "r²SCAN": 0.03, "r²SCAN+rVV10": 0.03, "RPBE": 0.06}, "reverse_barrier_eV": {"HSE06": 2.39, "HISS": 2.53, "LC-ωPBE": 2.48, "r²SCAN": 2.39, "r²SCAN+rVV10": 2.36, "RPBE": 2.26}, "reaction_energy_eV": {"HSE06": -2.34, "HISS": -2.47, "LC-ωPBE": -2.41, "r²SCAN": -2.36, "r²SCAN+rVV10": -2.33, "RPBE": -2.2}, "eV over the neutral site alone and a free H atom": {"start": {"HSE06": 0.08, "HISS": 0.06, "LC-ωPBE": 0.08, "r²SCAN": -0.05, "r²SCAN+rVV10": -0.13, "RPBE": 0.19}, "top": {"HSE06": 0.13, "HISS": 0.12, "LC-ωPBE": 0.15, "r²SCAN": -0.03, "r²SCAN+rVV10": -0.1, "RPBE": 0.25}, "end": {"HSE06": -2.26, "HISS": -2.41, "LC-ωPBE": -2.33, "r²SCAN": -2.42, "r²SCAN+rVV10": -2.46, "RPBE": -2.01}}, "agreement_of_the_functionals": {"spread_of_the_barrier": "0.04 eV, where HSE06's barrier is 0.05 eV", "all_give_the_reaction_energy_one_sign": true}, "paths": {"HSE06": {"distance_along_it_angstrom": [0.0, 0.53, 1.18, 2.05, 2.87, 3.7, 4.6], "uncorrected_energy_eV": [0.0, 0.02, 0.05, -0.69, -1.82, -2.27, -2.34], "lengths_angstrom": {"Si190–Si207": [2.51, 2.52, 2.52, 2.69, 3.15, 3.49, 3.59], "Si207–H281": [3.51, 3.07, 2.51, 1.63, 1.47, 1.46, 1.46]}}, "r²SCAN": {"distance_along_it_angstrom": [0.0, 1.08, 1.9, 2.69, 3.51, 4.21, 5.06], "uncorrected_energy_eV": [0.0, 0.03, -0.27, -1.5, -2.19, -2.33, -2.36], "lengths_angstrom": {"Si190–Si207": [2.52, 2.52, 2.58, 3.0, 3.38, 3.55, 3.6], "Si207–H281": [3.47, 2.7, 1.89, 1.48, 1.46, 1.46, 1.46]}}}, "hydrogen's_vibrations_in_r²SCAN": {"moving_atoms_with_all_others_held": ["H281"], "harmonic_modes_per_cm": {"start": [173, 280, 294], "top": ["233i", 162, 472], "end": [800, 862, 2317]}, "zero_point_energy_to_add_eV": {"barrier": {"H": -0.007, "D": -0.005}, "reverse_barrier": {"H": -0.207, "D": -0.147}, "reaction_energy": {"H": 0.2, "D": 0.142}}}, "rates": {"about": "Estimates as (kT/h) exp(−barrier/kT), with any zero-point term above, and with no entropy or tunnelling. They are for atoms that already lie as at that end, so the supply of a reactant isn't in them. A barrier under 0.15 eV has none, nor has a path with no top between its ends, or an end that is held or that lies over a dip. The isotope ratio is from the harmonic partition functions of the modes above. An error of 0.1 eV is a factor of 18 at 125 °C, and of 6 at 400 °C.", "reverse at 125 °C": {"log10_per_second": {"HSE06": -14.7, "HISS": -16.5, "LC-ωPBE": -15.9, "r²SCAN": -14.7, "r²SCAN+rVV10": -14.3, "RPBE": -13.1}, "spread_in_decades": 3.4, "rate_over_that_with_D_for_every_moving_H": 4.5}, "reverse at 400 °C": {"log10_per_second": {"HSE06": -3.2, "HISS": -4.2, "LC-ωPBE": -3.9, "r²SCAN": -3.2, "r²SCAN+rVV10": -3.0, "RPBE": -2.2}, "spread_in_decades": 2.0, "rate_over_that_with_D_for_every_moving_H": 2.3}}, "electrons_in_HSE06": {"gap of 4H-SiC, eV": 3.13, "start": {"iao_charges": {"H281": 0.01, "Si207": 1.39, "Si190": 1.39}, "hirshfeld_spins": {"H281": 0.83}}, "top": {"iao_charges": {"H281": 0.01, "Si207": 1.36, "Si190": 1.4}, "hirshfeld_spins": {"H281": 0.73}, "localised orbitals over the valence edge of 4H-SiC": [{"eV": -0.76, "spin": "up", "filling": 1.0, "largest_shares": {"H281": 0.18, "Si190": 0.09, "Si207": 0.07, "O236": 0.03}}, {"eV": 3.94, "spin": "down", "filling": 0.0, "largest_shares": {"H281": 0.4}}]}, "end": {"iao_charges": {"H281": -0.16, "Si207": 1.56, "Si190": 1.37}, "hirshfeld_spins": {"Si190": 0.63}, "localised orbitals over the valence edge of 4H-SiC": [{"eV": 0.64, "spin": "up", "filling": 1.0, "largest_shares": {"Si190": 0.56, "O249": 0.09}}, {"eV": 4.0, "spin": "down", "filling": 0.0, "largest_shares": {"Si190": 0.44, "H281": 0.07, "O249": 0.07}}]}}, "ends_in_HSE06": {"start": [{"atom": "H281", "bonds_angstrom": {}}, {"atom": "Si207", "bonds_angstrom": {"O236": 1.625, "O258": 1.64, "O269": 1.651, "Si190": 2.515}, "bond_angles_degrees": [95.0, 102.2, 107.4, 108.8, 111.6, 127.7]}, {"atom": "Si190", "bonds_angstrom": {"O229": 1.601, "O280": 1.624, "O249": 1.655, "Si207": 2.515}, "bond_angles_degrees": [96.8, 97.0, 97.4, 108.0, 112.3, 143.8]}], "end": [{"atom": "H281", "bonds_angstrom": {"Si207": 1.46}}, {"atom": "Si207", "bonds_angstrom": {"H281": 1.46, "O258": 1.62, "O236": 1.628, "O269": 1.632}, "bond_angles_degrees": [105.3, 106.7, 108.0, 109.5, 111.7, 115.7]}, {"atom": "Si190", "bonds_angstrom": {"O229": 1.597, "O280": 1.628, "O249": 1.641}, "bond_angles_degrees": [102.6, 108.8, 113.1]}]}, "near_atoms_in_HSE06_angstrom": {"start": {"H281": [0.4, 1.1, 0.07], "O258": [0.3, -0.91, 2.15], "O222": [0.92, -0.05, -2.25], "Si207": [0.14, -2.22, 1.17], "O255": [-1.8, 0.24, -2.07], "Si190": [-1.52, -2.57, -0.68], "Si208": [-0.52, 0.14, -3.05], "O231": [-2.15, 2.32, 0.67], "O251": [2.38, 0.64, 2.18], "O269": [1.65, -2.74, 0.74], "Si197": [1.23, -0.01, 3.13], "O280": [-0.46, -3.06, -1.81], "O249": [-2.81, -1.89, -1.46], "O278": [-1.32, 3.15, -1.77], "Si191": [-1.61, 3.57, -0.21], "O259": [-0.24, 3.97, 0.48], "Si205": [-3.19, -0.59, -2.37], "O272": [2.04, 3.17, 1.42], "O236": [-0.4, -3.45, 2.08], "O229": [-2.32, -3.79, -0.02], "Si212": [2.32, -4.14, 0.23], "O256": [1.91, -4.19, -1.36], "Si192": [0.57, -4.2, -2.28], "O221": [-2.41, -2.56, 3.44], "Si201": [-1.62, -3.9, 3.0], "O247": [1.8, -5.33, 1.22], "Si194": [-2.95, -5.08, 0.66], "O219": [1.46, -3.59, 4.55]}, "top, those over 0.1 Å from the start": {"H281": [0.0, 0.0, 0.0]}, "end, those over 0.1 Å from the start": {"H281": [0.2, -1.42, 0.08], "O258": [0.53, -1.03, 2.52], "O222": [0.76, -0.11, -2.26], "Si207": [0.61, -2.1, 1.3], "O255": [-1.99, 0.0, -2.07], "Si190": [-2.03, -2.73, -1.05], "Si208": [-0.68, 0.04, -3.03], "O231": [-2.15, 2.09, 0.58], "O269": [2.06, -2.81, 1.08], "Si197": [1.39, 0.06, 3.31], "O280": [-0.66, -3.13, -1.84], "O249": [-3.22, -2.21, -2.05], "Si191": [-1.6, 3.4, -0.2], "O259": [-0.18, 3.7, 0.46], "Si205": [-3.43, -0.68, -2.53], "O272": [2.14, 3.24, 1.43], "O236": [-0.41, -3.32, 1.68], "O229": [-2.65, -4.05, -0.41], "O256": [1.77, -4.01, -1.23], "O221": [-2.24, -2.37, 3.24], "Si201": [-1.5, -3.73, 2.79], "O247": [1.66, -5.38, 1.17], "Si194": [-3.01, -5.2, 0.63], "O219": [1.57, -3.43, 4.54]}}, "other_routes_in_r²SCAN": ["Its top lies 0.05 eV over the given one's."], "run_times": ["r²SCAN relaxation in our DFT code (280 atoms): 35 s on 16 vCPUs (AMD EPYC).", "r²SCAN single point with a search for lower states in our DFT code, 5 runs (279 to 280 atoms): 129 to 349 s each on 16 vCPUs (AMD EPYC, AMD EPYC 9755, Intel Xeon).", "sketches of the reaction's routes from a model of springs: 4 s on 2 vCPUs (AMD EPYC).", "searches for saddles and their ends with a learned potential, and not DFT (280 atoms): 25 s on one shared H100.", "r²SCAN single point in our DFT code, 2 runs (280 atoms): 77 to 81 s each on 16 vCPUs (AMD EPYC).", "r²SCAN relaxation of a reaction's end in our DFT code, 6 runs (279 to 280 atoms): 134 to 945 s each on 16 vCPUs (Intel Xeon).", "r²SCAN elastic band in our DFT code, 2 runs (280 atoms): 1,698 to 1,730 s each on 16 vCPUs (AMD EPYC).", "HSE06 relaxation in our DFT code (280 atoms): 266 s on 16 vCPUs (AMD EPYC).", "HSE06 single point with a search for lower states in our DFT code (280 atoms): 32 s on one H200.", "HSE06 relaxation of a reaction's end in our DFT code, 2 runs (280 atoms): 397 to 1,528 s each on 16 vCPUs (AMD EPYC, Intel Xeon).", "HSE06 elastic band in our DFT code (280 atoms): 4,145 s on 32 vCPUs (AMD EPYC).", "HSE06 single point with a search for lower states in our DFT code, 4 runs (279 to 280 atoms): 31 to 42 s each on one H100.", "HSE06 relaxation of a reaction's end in our DFT code (279 atoms): 21 s on one H100.", "HISS single point with a search for lower states in our DFT code, 4 runs (279 to 280 atoms): 45 to 88 s each on one H100.", "HISS single point with a search for lower states in our DFT code (280 atoms): 51 s on one H200.", "RPBE single point with a search for lower states in our DFT code, 5 runs (279 to 280 atoms): 58 to 307 s each on 16 vCPUs (AMD EPYC, AMD EPYC 9755, Intel Xeon).", "r²SCAN+rVV10 single point with a search for lower states in our DFT code, 5 runs (279 to 280 atoms): 80 to 376 s each on 16 vCPUs (AMD EPYC, AMD EPYC 9755, Intel Xeon).", "LC-ωPBE single point with a search for lower states in our DFT code, 4 runs (279 to 280 atoms): 64 to 72 s each on one H100.", "LC-ωPBE single point with a search for lower states in our DFT code (280 atoms): 71 s on one H200.", "r²SCAN displacements of hydrogen in our DFT code, 3 runs (280 atoms): 235 to 277 s each on 16 vCPUs (AMD EPYC)."]}